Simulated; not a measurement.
{"formula": "Tl2PuF6", "space_group": "Immm", "property": "magnetic ground state among collinear orders", "method": {"name": "r²SCAN+U (U = 1 eV on Pu)", "program": "dft", "known_error": "Our tests don't give its error for the magnetic order of a compound of Np or Pu, and it can choose the wrong order, or give one to a crystal that really has none."}, "notes": ["The moments are spins alone, and a site's is that within a sphere whose radius is about 0.4 of its atom's shortest bond.", "The values with spin–orbit coupling rest on a further run, with no atom moved and the spins started along c. All the others leave it out. A small change in an actinide's spin doesn't show that the coupling matters little.", "The moments on plutonium are the spins alone, without the orbital moment, which opposes the spin and is usually as large or larger. The real moments on plutonium, and their order, may be quite different, or they may vanish."], "caution": "Some of these results are doubtful; see the notes after them.", "structure": {"cell": {"a": 4.042, "b": 6.533, "c": 12.703}, "sites": [["Tl", "4i", 0, 0, 0.3322], ["Pu", "2a", 0, 0, 0], ["F", "4h", 0, 0.3142, 0.5], ["F", "8l", 0, 0.2138, 0.1344]], "relaxed_in": "r²SCAN+U (U = 1 eV on Pu)", "starting_structure": "a calculated one from the Alexandria database"}, "values": {"magnetic_order": "ferromagnetic", "kind_of_order_is_decided_in_this_method": false, "net_moment_μB_per_formula_unit": 4.0, "magnetisation_T": 0.28, "site_moments_μB": {"Pu": 3.55}, "with_spin_orbit": {"sizes_of_spin_moments_μB": {"Pu": 3.4}, "net_spin_moment_μB_per_formula_unit": 3.86}, "without_it_on_the_same_k_points": {"sizes_of_spin_moments_μB": {"Pu": 3.55}, "net_spin_moment_μB_per_formula_unit": 4.0}, "list_of_orders": [{"order": "parallel spins", "energy_meV_per_magnetic_atom": 0}, {"order": "spins opposed in none of the Pu–Pu pairs at 4.04 Å, none at 6.45 Å and half at 7.48 Å", "energy_meV_per_magnetic_atom": 0.1}, {"order": "spins opposed in none of the Pu–Pu pairs at 4.04 Å, all at 6.45 Å and half at 7.48 Å", "energy_meV_per_magnetic_atom": 0.1}, {"order": "spins opposed in none of the Pu–Pu pairs at 4.04 Å, none at 6.45 Å and all at 7.48 Å", "energy_meV_per_magnetic_atom": 0.2}, {"order": "spins opposed in all of the Pu–Pu pairs at 4.04 Å, none at 6.45 Å and half at 7.48 Å", "energy_meV_per_magnetic_atom": 0.6}]}, "ground_state": {"method": "r²SCAN+U", "program": "dft", "energy_above_hull_meV_per_atom": 0}, "notes_on_the_results": {"notes": ["By their coarse meshes of k-points, the list's energies can be several meV off.", "The lowest orders that were compared lie within 1 meV per magnetic atom of each other, so in this method the crystal would order only below about 10 K, if at all, unless other pairs of spins couple more strongly.", "The crystal's relaxation moved far from the starting structure.", "The crystal's relaxation began in space group P4_2/mnm with 18 atoms in the primitive cell, and didn't keep that symmetry.", "The magnetic order is undecided, since the lowest states are too close to rank with confidence. One of them has opposed spins and no net moment, and the values are for another.", "This is the lowest state found from ten collinear starts. The list's distances and energies, per Pu, are from rougher runs with fewer k-points, on the structure relaxed from parallel spins. With the two compared states relaxed and with the full k-points, the best other state of short period (spins opposed in none of the pairs at 4.04 Å, none at 6.45 Å and all at 7.48 Å) lies 0.1 meV per Pu higher. An order that turns over less often, as with two layers up and two down, or unevenly, as with one spin in four, lies closer to parallel spins, at +0.1 meV per Pu with the full k-points, but isn't counted as the best other state. In the rougher runs, an opposed order at +0.7 meV per Pu has a gap in r²SCAN+U that is 0.27 eV wider than parallel spins'. The list leaves out further states, from +0.7 up.", "The electrons with a U may settle in several states, and this is the lowest that a search found in this cell. The orbitals with a U have less symmetry than the starting structure, and the atoms were free to follow. An order of f orbitals can distort a crystal far more here than it really does."]}}